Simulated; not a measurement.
{"formula": "Hf2NiRuSb2", "space_group": "I-42d", "property": "Mössbauer parameters", "of": {"nucleus": "121Sb"}, "method": {"name": "r²SCAN", "program": "dft", "known_error": "In our tests its isomer shifts missed 16 measured ones by 0.5 mm/s on average, and its quadrupole couplings missed 83 measured ones of various elements, three of them Sb's, by 10% in the median."}, "notes": ["The parameters are for atoms at rest. Velocities are for the γ ray of 37.13 keV. The coupling is eQVzz, for the ground level's tabulated quadrupole moment Q of −543 mb (Stone, IAEA, INDC(NDS)-0833, 2021).", "The isomer shift is against InSb, from the density at the nucleus by a straight line that is fitted to the measured shifts of 16 sites. In our tests that line put InSb itself at +0.47 mm/s, and not at zero. How well it ranks similar crystals hasn't been tested.", "Spin–orbit coupling is left out, which can move the gradients at and beside Hf and Sb. In our tests it moved some heavy elements' by next to nothing, and Bi's in Bi₂Se₃ by over half.", "Where the asymmetry is near 1, the signs and Vzz's axis say little."], "caution": "The crystal's structure or ground state is in some doubt; see the notes after the results.", "structure": {"cell": {"a": 6.184, "c": 12.343}, "sites": [["Hf", "8d", 0.2479, 0.25, 0.125], ["Ni", "4a", 0, 0, 0], ["Ru", "4b", 0, 0, 0.5], ["Sb", "8d", 0.7551, 0.25, 0.125]], "relaxed_in": "r²SCAN", "starting_structure": "a calculated one from the Open Quantum Materials Database"}, "values": {"sites": {"Sb": {"isomer_shift_mm_per_s": 2.82, "quadrupole_coupling_mm_per_s": 3.03, "Vzz_1e21_V_per_m2": 6.92, "asymmetry": 0.99}}}, "ground_state": {"method": "r²SCAN", "program": "dft", "energy_above_hull_meV_per_atom": 0, "magnetic_order": "none"}, "notes_on_the_results": {"notes": ["At Sb the asymmetry is so near 1 that the quadrupole coupling and Vzz have no sign.", "By Löwdin's projections, Sb's valence shell holds 1.47 s and 3.69 p electrons, of which the p orbital along the axis of Vzz holds 1.24 electrons, and the two across it 1.22 each on average. These counts move charge from anions to cations, so they compare only between sites with like neighbours, and to about 0.03 electron. In our tests an imbalance of under 0.2 electron followed the gradient poorly. In a few test crystals an s electron was worth about −19 mm/s of shift, and a p electron +1.", "The remaining notes are on the crystal's structure and ground state.", "Without spin–orbit coupling, a narrow gap in r²SCAN of a compound of Sb, Te, Hg or Tl can be too wide as well as too narrow."]}, "run_times": {"this_property": ["r²SCAN single point with electric field gradients (12 atoms, 144 k-points): 53 s on 4 vCPUs (AMD EPYC).", "r²SCAN single point (12 atoms, 144 k-points): 72 s on 4 vCPUs (AMD EPYC).", "Together these used 8.3 vCPU-minutes."]}}